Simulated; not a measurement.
{"formula": "Cu2AuPS4", "space_group": "I-42m", "property": "surface energy and band edges", "of": {"face": "(1 1 2)", "terminations": ["S, with Cu2AuP at 2.09 Å beneath it as cut", "2 S, with S at 0.21 Å and Cu2AuP at 0.77 Å beneath it as cut"]}, "method": {"name": "r²SCAN on a slab", "program": "dft"}, "notes": ["The cut parts a slightly buckled plane of atoms, and a face that ends in the whole plane can have very different values.", "The cut breaks 8.3 Cu–S (2.29 Å) and 4.2 Au–S (2.50 Å) bonds per nm², for the two new faces together.", "The slab's two sides differ, so its energy and stress are their means, and any pair of numbers is in the order of the terminations.", "The slab is bare and stoichiometric. A learned potential (PET-OMat) chose its cut and starting positions, from which r²SCAN relaxed it, with its middle held.", "The values leave out spin–orbit coupling.", "The remaining notes are on the crystal's structure and ground state.", "r²SCAN puts Cu's and Ag's filled d levels too high, so such a compound's gap is typically 0.6 to 1.1 eV too narrow, and can close."], "caution": "Some of these results are doubtful; see the notes after them.", "structure": {"cell": {"a": 5.42, "c": 9.953}, "sites": [["Cu", "4d", 0, 0.5, 0.25], ["Au", "2a", 0, 0, 0], ["P", "2b", 0, 0, 0.5], ["S", "8i", 0.2173, 0.2173, 0.3738]], "relaxed_in": "r²SCAN", "starting_structure": "a calculated one from the Alexandria database", "slab": {"atoms": 48, "thickness_A": 18.2, "surface_cell": {"a": 6.28, "b": 7.66, "gamma": 90.0}}}, "values": {"mean_surface_energy_J_per_m2": null, "ionisation_energy_eV": null, "electron_affinity_eV": null}, "ground_state": {"method": "r²SCAN", "program": "dft", "energy_above_hull_meV_per_atom": 59, "magnetic_order": "none"}, "notes_on_the_results": {"notes": ["More than 3.5 Å below the face, neighbouring atoms move 0.7 Å against each other as the slab relaxes, so it may no longer be a piece of this crystal. So its figures are unreliable, and none is given as a value."], "on_the_method": {"known_error": "None applies, since it gives no value."}}, "run_times": {"this_property": ["The learned potential PET-OMat, first guess at the structure, which DFT may not use (8 atoms): 7 s on 4 vCPUs (AMD EPYC).", "The learned potential PET-OMat, screening and relaxations of candidate slabs, 3 runs (at most 128 atoms): from 66 s (1 face) to 13 min (13 faces) on 16 vCPUs (AMD EPYC), summing to 17 min.", "r²SCAN single point, 12 runs: from 20 s (32 atoms, 12 k-points, cell with vacuum) to 4.9 min (96 atoms, 36 k-points, cell with vacuum) on 16 vCPUs (Intel Xeon), summing to 17 min.", "r²SCAN single point, 7 runs: from 17 s (8 atoms, 96 k-points) to 1.7 min (24 atoms, 16 k-points, cell with vacuum) on 4 vCPUs (Intel Xeon), summing to 5.4 min.", "r²SCAN relaxation in a fixed cell, 8 runs (cell with vacuum): from 19 s (24 atoms, 9 k-points, 6 steps) to 3.3 min (80 atoms, 6 k-points, 12 steps) on 16 vCPUs (Intel Xeon), summing to 11 min.", "r²SCAN single point with band energies, 4 runs (cell with vacuum): from 51 s (40 atoms, 16 k-points, bands at 28 k-points) to 10 min (80 atoms, 12 k-points, bands at 17 k-points) on 16 vCPUs (Intel Xeon), summing to 16 min.", "r²SCAN single point with band energies, 2 runs (8 atoms, bands at 1 k-point): 8 s (75 k-points) and 9 s (5×5×5 k-mesh) on 4 vCPUs (Intel Xeon).", "HSE06 single point with band energies (8 atoms, 5×5×5 k-mesh, bands at 3 k-points): 39 s on 16 vCPUs (Intel Xeon).", "HSE06 single point (24 atoms, 9 k-points, cell with vacuum): 65 s on 16 vCPUs (Intel Xeon).", "Together these used 17 vCPU-hours.", "These runs were for 5 cuts of its faces together."]}}